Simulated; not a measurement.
{"material": "amorphous SiO₂/largely crystalline HfO₂ with an oxide layer of 50% Nd and 50% W", "family": "dipole layers between amorphous silica and largely crystalline hafnia", "design": {"dopant": "W", "codopant": "Nd", "share": 50}, "added_cations_1e14_per_cm2": {"Nd": 3.63, "W": 3.63}, "method": "Learned potentials made this structure. NEP89 quenched the two films, and PET-MAD relaxed them, and then, with every mass set to 25 u, melted the middle of the stack at 5000 K, held it at 3200 K for 4.5 ps, cooled it to 1400 K in 9 ps and then to 100 K, and relaxed it. r²SCAN in our DFT code at 500 eV (PAW, Γ point, dipole correction) then relaxed it for up to 12 steps, towards 0.12 eV/Å. Atoms tagged 0 stayed where the potentials put them, and those tagged 2 moved as one body. The undoped stacks' and crystalline oxides' values were calculated beforehand in our DFT code, with the same PAW files. A threshold shift is the vacuum step of a blank, which is the same stack with a layer of HfO₂, less this stack's. The learned potential is poor for open 4f shells, so it melted La in place of Nd, and only the DFT relaxation tells the two apart. There Nd is trivalent, with its 4f electrons held in the core, so their levels are left out of the gap.", "check_against_measurements": "This method missed its check: for six elements, differences between mean shifts were 0.32 V off, where 0.25 was allowed and predicting no change gives 0.44. That supports a large change's direction, and not its size. The other quantities are unchecked. No measured shift was compared for Nd. No measured shift was compared for W.", "limits": "There is no silicon channel, gate metal or fixed charge, and the layer was put at the interface by hand. The potentials have no explicit long-range electrostatics. PET-MAD's energies favour large dipoles more than r²SCAN's do, so it probably exaggerates differences between layers. The slab's free faces can set its gap. The melt's height is fixed by an assumed volume for each oxide, which the added thickness mostly repeats.", "note": "This is one small glass. Its step scatters from glass to glass by 0.6 to 1.2 V, depending on the layer, so only the mean of many is a prediction. A state's shares are as our DFT code divides it among the atoms, and another division would give other shares.", "caution": "Some of these results are doubtful; see the notes after them.", "zero_of_the_shifts": "The blank only adds HfO₂ to HfO₂, which should shift nothing, yet its vacuum step lies 0.26 ± 0.05 V from that of the stack with no layer, for an unknown cause. So the zero of these shifts is unsure by about that much, and those from the blank were mostly more negative than the measured ones.", "threshold_shift_of_all_cells_V": {"mean": -0.322, "standard_error": 0.081, "cells": 128, "mean_from_the_stack_with_no_layer": -0.058}, "r2SCAN": {"vacuum_step_hafnia_less_silica_eV": -1.269, "slab_gap_eV": 3.134, "highest_filled_state_shares": {"Si": 0.0, "O": 0.95, "Hf": 0.05, "Nd": 0.01, "W": 0.0}, "lowest_empty_state_shares": {"Si": 0.01, "O": 0.4, "Hf": 0.03, "Nd": 0.02, "W": 0.55}, "threshold_shift_V": -0.358, "largest_force_left_eV_per_angstrom": 0.87, "dopants": {"Nd": {"effective_coordination_number": 5.32, "oxygen_bond_angstrom": 2.388, "share_of_its_oxygens_on_Si": 0.27, "share_of_its_oxygens_on_Hf": 0.5}, "W": {"effective_coordination_number": 4.65, "oxygen_bond_angstrom": 1.853, "share_of_its_oxygens_on_Si": 0.16, "share_of_its_oxygens_on_Hf": 0.37}}, "Si_O_Si_bridges": 44, "oxygens_on_one_Si": 8, "O_O_bonds": 0}, "structure_from_the_learned_potentials": {"cell_angstrom": [10.5, 10.5, 30.0], "elements": "Si Si O O Si O O Si O Si Si Si O O O O Si Si O O O O Si O O O O O Si O Si O O O O O Si O Si O Si O O O O O O O O O Si O Si Si Si Si O Si O O O O O Si Si O O O O O O Si O O O O O O Hf O O O O O Hf O O Hf O Hf O O Hf O O O Hf Hf O Hf Hf O O Hf O O O O Hf Hf O Hf Hf Hf O O O O Hf O O O O O O O Hf O Hf Hf O O Hf O O O O Hf Hf Hf O Hf O O Nd O O O Nd O O O O O O O W W O O Nd O Nd W W O O O O O", "tags": "10011110111001011101001010100101101010011100011111101000111000010011101011221221211222222111112112122221121222212121111222111111212221212121112211111111111111111111111111", "positions_angstrom": [[0.411, 2.298, 15.653], [10.06, 7.42, 6.28], [2.42, 7.739, 7.419], [3.587, 7.932, 9.692], [10.466, 1.114, 12.741], [0.559, 3.506, 9.357], [6.362, 5.14, 10.34], [6.4, 3.985, 6.827], [5.062, 10.188, 10.055], [4.184, 2.719, 12.82], [7.432, 0.496, 12.672], [7.18, 6.887, 5.974], [9.618, 8.591, 7.332], [4.437, 1.338, 12.01], [2.889, 2.609, 8.343], [0.643, 9.432, 9.857], [10.163, 3.517, 10.689], [7.733, 4.713, 9.574], [6.654, 5.325, 5.884], [10.384, 4.931, 11.519], [2.307, 5.9, 5.623], [6.117, 7.909, 5.243], [4.962, 4.979, 11.113], [0.992, 3.598, 6.817], [4.028, 4.261, 10.013], [8.722, 7.001, 5.414], [9.857, 7.737, 11.489], [6.251, 1.048, 8.391], [8.091, 9.01, 7.697], [8.564, 3.482, 10.297], [3.432, 8.661, 8.269], [2.494, 0.547, 10.547], [4.747, 4.963, 18.253], [0.709, 1.144, 8.264], [9.724, 3.414, 15.853], [4.889, 4.062, 7.396], [9.279, 6.214, 11.4], [2.571, 5.163, 8.097], [4.986, 8.916, 5.868], [1.842, 7.764, 11.66], [1.59, 0.109, 9.236], [0.483, 10.092, 12.377], [0.806, 8.001, 5.376], [0.138, 6.085, 7.041], [6.625, 2.439, 6.246], [7.271, 9.458, 13.12], [7.183, 0.748, 11.07], [8.206, 5.99, 12.578], [0.106, 2.2, 11.538], [8.685, 6.01, 9.873], [3.428, 7.771, 11.284], [2.778, 10.134, 8.262], [0.581, 8.783, 11.368], [1.266, 2.675, 8.152], [3.678, 4.028, 8.463], [6.469, 0.862, 6.766], [4.211, 6.368, 11.676], [3.942, 0.081, 11.157], [7.011, 0.206, 16.011], [7.447, 4.266, 8.026], [7.717, 10.283, 6.71], [4.834, 8.659, 7.475], [3.55, 8.438, 5.182], [6.578, 0.122, 9.694], [1.484, 5.181, 6.871], [7.299, 7.582, 7.46], [2.729, 3.353, 12.621], [7.653, 9.492, 9.196], [8.905, 1.03, 13.053], [5.354, 0.035, 5.841], [3.9, 9.166, 11.999], [2.321, 7.546, 5.804], [10.216, 7.966, 20.734], [7.602, 6.055, 19.132], [3.592, 4.321, 24.767], [6.038, 7.815, 24.815], [5.254, 9.224, 18.876], [6.357, 6.063, 23.003], [7.474, 0.815, 23.282], [7.7, 7.739, 21.132], [3.636, 6.06, 22.806], [10.105, 3.997, 20.874], [2.455, 7.597, 21.167], [8.891, 9.563, 22.806], [7.475, 4.314, 23.289], [8.845, 7.816, 24.763], [3.591, 0.816, 24.758], [2.226, 7.812, 23.284], [6.032, 0.811, 24.808], [1.15, 2.764, 20.309], [6.144, 6.162, 14.84], [0.603, 1.793, 14.09], [9.234, 9.814, 20.561], [10.313, 0.991, 16.472], [8.839, 0.817, 24.759], [6.705, 4.36, 16.728], [1.223, 7.65, 19.399], [10.139, 6.063, 24.392], [7.945, 9.381, 19.065], [2.226, 4.314, 23.289], [4.891, 9.561, 24.386], [6.356, 2.565, 23.0], [1.111, 9.564, 23.004], [6.63, 7.846, 19.376], [4.84, 9.851, 14.85], [6.036, 4.31, 24.818], [4.912, 1.509, 16.81], [8.885, 2.568, 22.806], [4.888, 6.062, 24.394], [2.222, 0.815, 23.287], [3.636, 2.571, 22.808], [9.05, 6.052, 20.705], [7.477, 7.813, 23.288], [4.178, 2.398, 20.78], [1.107, 6.063, 22.997], [10.362, 5.755, 14.246], [4.99, 7.378, 20.513], [8.986, 6.1, 16.327], [8.548, 2.609, 20.679], [8.843, 4.321, 24.764], [3.639, 9.561, 22.802], [1.106, 2.564, 22.997], [5.0, 4.402, 20.796], [5.979, 7.187, 17.26], [7.618, 4.456, 21.152], [10.12, 1.312, 20.346], [2.589, 4.279, 17.702], [3.737, 5.154, 15.986], [10.138, 9.562, 24.393], [3.616, 5.855, 20.698], [0.788, 7.811, 24.814], [0.782, 0.815, 24.816], [4.888, 2.564, 24.393], [2.372, 4.214, 21.224], [0.786, 4.311, 24.814], [8.371, 3.448, 18.741], [3.595, 7.814, 24.757], [3.917, 9.253, 20.479], [10.137, 2.564, 24.391], [9.678, 4.637, 17.699], [4.82, 0.556, 20.569], [6.423, 4.373, 19.296], [6.362, 9.562, 22.995], [8.885, 6.065, 22.806], [2.066, 4.768, 14.137], [7.793, 0.719, 21.147], [1.005, 5.427, 16.655], [2.005, 10.052, 16.591], [8.201, 4.721, 14.411], [3.1, 2.887, 19.111], [0.768, 3.524, 18.413], [2.444, 5.952, 19.007], [9.898, 8.715, 15.604], [4.385, 2.378, 14.402], [5.208, 3.954, 12.367], [0.022, 9.783, 18.739], [0.288, 6.901, 15.691], [0.38, 9.765, 16.961], [2.496, 9.173, 19.213], [6.262, 2.487, 19.835], [7.116, 8.523, 15.065], [1.796, 7.205, 14.838], [6.344, 0.631, 18.481], [5.475, 5.636, 16.465], [5.459, 0.939, 15.204], [10.225, 6.031, 19.066], [1.836, 3.023, 16.006], [6.564, 1.465, 13.672], [2.348, 1.28, 21.136], [0.796, 7.822, 17.361]]}, "structure_after_r2SCAN": {"cell_angstrom": [10.5, 10.5, 30.0], "elements": "Si Si O O Si O O Si O Si Si Si O O O O Si Si O O O O Si O O O O O Si O Si O O O O O Si O Si O Si O O O O O O O O O Si O Si Si Si Si O Si O O O O O Si Si O O O O O O Si O O O O O O Hf O O O O O Hf O O Hf O Hf O O Hf O O O Hf Hf O Hf Hf O O Hf O O O O Hf Hf O Hf Hf Hf O O O O Hf O O O O O O O Hf O Hf Hf O O Hf O O O O Hf Hf Hf O Hf O O Nd O O O Nd O O O O O O O W W O O Nd O Nd W W O O O O O", "tags": "10011110111001011101001010100101101010011100011111101000111000010011101011221221211222222111112112122221121222212121111222111111212221212121112211111111111111111111111111", "positions_angstrom": [[-0.095, 2.187, 15.385], [10.06, 7.42, 6.28], [2.42, 7.739, 7.419], [3.619, 7.924, 9.669], [10.311, 0.922, 12.555], [0.509, 3.496, 9.338], [6.347, 5.291, 10.201], [6.4, 3.985, 6.827], [5.009, 10.21, 10.041], [4.195, 2.846, 12.717], [7.254, 0.405, 12.671], [7.18, 6.887, 5.974], [9.618, 8.591, 7.332], [4.416, 1.392, 12.002], [2.889, 2.609, 8.343], [0.662, 9.372, 9.824], [10.047, 3.427, 10.62], [7.719, 4.758, 9.535], [6.654, 5.325, 5.884], [10.316, 4.796, 11.527], [2.307, 5.9, 5.623], [6.117, 7.909, 5.243], [5.002, 5.063, 11.042], [0.992, 3.598, 6.817], [4.054, 4.287, 9.995], [8.722, 7.001, 5.414], [9.874, 7.634, 11.517], [6.251, 1.048, 8.391], [8.091, 9.01, 7.697], [8.448, 3.476, 10.273], [3.432, 8.661, 8.269], [2.459, 0.598, 10.523], [4.137, 4.78, 17.799], [0.709, 1.144, 8.264], [9.164, 3.243, 15.552], [4.889, 4.062, 7.396], [9.231, 6.137, 11.372], [2.571, 5.163, 8.097], [4.986, 8.916, 5.868], [1.861, 7.665, 11.579], [1.575, 0.094, 9.227], [0.582, 9.997, 12.314], [0.806, 8.001, 5.376], [0.138, 6.085, 7.041], [6.625, 2.439, 6.246], [6.71, 9.451, 13.084], [7.086, 0.77, 11.077], [7.984, 5.922, 12.358], [-0.155, 1.99, 11.329], [8.779, 5.971, 9.788], [3.448, 7.783, 11.256], [2.778, 10.134, 8.262], [0.604, 8.677, 11.323], [1.266, 2.675, 8.152], [3.678, 4.028, 8.463], [6.469, 0.862, 6.766], [4.296, 6.43, 11.638], [3.9, 0.13, 11.15], [6.602, -0.117, 15.973], [7.447, 4.266, 8.026], [7.717, 10.283, 6.71], [4.834, 8.659, 7.475], [3.55, 8.438, 5.182], [6.536, 0.117, 9.695], [1.484, 5.181, 6.871], [7.299, 7.582, 7.46], [2.771, 3.486, 12.428], [7.626, 9.494, 9.194], [8.844, 0.445, 12.935], [5.354, 0.035, 5.841], [3.811, 9.209, 11.965], [2.321, 7.546, 5.804], [9.537, 7.775, 20.375], [6.919, 5.811, 18.768], [2.897, 4.09, 24.401], [5.342, 7.584, 24.448], [4.572, 9.008, 18.56], [5.662, 5.832, 22.636], [6.778, 0.584, 22.916], [6.997, 7.468, 20.782], [2.941, 5.829, 22.44], [9.436, 3.772, 20.51], [1.761, 7.386, 20.817], [8.195, 9.332, 22.44], [6.779, 4.083, 22.922], [8.149, 7.584, 24.397], [2.896, 0.585, 24.392], [1.53, 7.581, 22.918], [5.337, 0.579, 24.441], [0.484, 2.55, 19.931], [5.692, 6.087, 14.489], [0.287, 1.877, 13.802], [8.602, 9.605, 20.187], [9.837, 0.81, 16.059], [8.143, 0.586, 24.393], [6.145, 4.241, 16.323], [0.558, 7.422, 19.056], [9.443, 5.832, 24.025], [7.295, 9.089, 18.728], [1.53, 4.083, 22.922], [4.195, 9.33, 24.02], [5.66, 2.334, 22.634], [0.415, 9.332, 22.638], [5.927, 7.597, 19.026], [4.266, 10.234, 14.629], [5.341, 4.079, 24.452], [4.758, 1.636, 16.708], [8.189, 2.337, 22.44], [4.192, 5.83, 24.028], [1.527, 0.584, 22.921], [2.94, 2.34, 22.442], [8.35, 5.834, 20.353], [6.782, 7.582, 22.922], [3.522, 2.21, 20.424], [0.411, 5.831, 22.631], [9.805, 5.419, 14.015], [4.296, 7.178, 20.189], [8.37, 5.968, 15.957], [7.874, 2.4, 20.321], [8.147, 4.09, 24.398], [2.943, 9.33, 22.436], [0.41, 2.332, 22.631], [4.332, 4.211, 20.353], [5.364, 7.047, 16.892], [6.948, 4.234, 20.785], [9.453, 1.1, 19.987], [2.017, 4.122, 17.372], [3.15, 5.076, 15.55], [9.442, 9.331, 24.027], [2.954, 5.65, 20.37], [0.092, 7.58, 24.448], [0.086, 0.584, 24.45], [4.192, 2.332, 24.027], [1.713, 3.986, 20.863], [0.09, 4.08, 24.448], [7.726, 3.224, 18.363], [2.899, 7.583, 24.39], [3.224, 9.053, 20.133], [9.441, 2.333, 24.025], [9.035, 4.442, 17.363], [4.154, 0.35, 20.233], [5.776, 4.107, 18.847], [5.666, 9.331, 22.628], [8.189, 5.834, 22.44], [1.489, 4.491, 13.88], [7.116, 0.473, 20.738], [0.427, 5.252, 16.371], [1.468, 9.779, 16.262], [7.605, 4.522, 14.084], [2.462, 2.687, 18.754], [0.131, 3.357, 18.066], [1.805, 5.759, 18.679], [9.315, 8.526, 15.241], [4.46, 2.612, 14.302], [5.334, 3.99, 12.25], [-0.649, 9.629, 18.342], [-0.287, 6.662, 15.365], [-0.174, 9.569, 16.592], [1.807, 8.965, 18.872], [5.64, 2.279, 19.563], [6.819, 8.332, 14.953], [1.179, 6.983, 14.45], [5.765, 0.352, 18.366], [4.899, 5.507, 16.034], [5.302, 1.021, 15.114], [9.554, 5.827, 18.734], [1.331, 2.893, 15.771], [6.686, 1.548, 13.731], [1.68, 1.059, 20.763], [0.166, 7.629, 17.02]]}, "notes_on_the_results": {"known_limit": "Where our DFT code holds a lanthanide's 4f shell in the core, it uses pslibrary's PAW files with an added f projector. That projector was set by agreement with VASP, so a repeat in VASP isn't wholly independent. "}, "run_times": ["melt and quench of 2 cells with the learned potential PET-MAD, 64 runs (170 atoms): 2,180 to 5,684 s each on 4 vCPUs (AMD EPYC, Intel Xeon).", "r²SCAN relaxation in our DFT code, 128 runs (170 atoms): 143 to 1,262 s each on 16 vCPUs (AMD EPYC, Intel Xeon).", "HSE06 single point in our DFT code, 4 runs (170 atoms): 430 to 771 s each on 16 vCPUs (AMD EPYC, Intel Xeon)."]}